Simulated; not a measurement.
{"formula": "MgAg4Zn2Ga2", "space_group": "C2/m", "property": "orbital make-up of the electronic states", "method": {"name": "r²SCAN, with Löwdin's projections of the states", "program": "our DFT code", "known_error": "In our tests on 61 crystals, our DFT code and VASP agreed within 0.05 eV on a centre and 1 point on a share nine times in ten, but another choice of orbitals often changes a share by 10 to 60% of itself, and typically moves a centre by 0.1 eV, or by 0.3 for an early metal's d and 0.7 for a metal's p."}, "notes": ["Our DFT code projects the states on free atoms' orbitals, made orthogonal by Löwdin's method, and our own script averages over energy, so counts and shares are approximate.", "A shell's centre is the mean energy of the middle 80% of its filled states, over all its element's atoms, and its marks are the means around their 10% and 90% points. Its count includes its share of the bonds, so a formally empty shell has one too.", "In our tests against measurement (in arXiv:1505.05245 and arXiv:2007.11150), r²SCAN put the d states of Zn and Cd 1.6 to 3.2 eV too high.", "Energies are from the Fermi level, and states are counted down to −12 eV, or −17 for Zn 3d, Ga 4s and Ga 4p. A shell may have gaps between its marks, so its centre is a mean and needn't be a level. Weight in a distant band can pull a mark far out, and the centre too.", "Densities of states are of both spins, and are converged to about 5%, except beside narrow peaks and in dips. Those at the Fermi level are averaged over about 0.1 eV, so beside a steep edge they take in its tail."], "caution": "Some of these results are doubtful; see the notes after them.", "structure": {"cell": {"a": 11.875, "b": 4.041, "c": 6.506, "beta": 107.79}, "sites": [["Mg", "2a", 0, 0, 0], ["Ag", "4i", 0.2256, 0, 0.3323], ["Ag", "4i", 0.4553, 0, 0.6817], ["Zn", "4i", 0.1087, 0, 0.6417], ["Ga", "4i", 0.3237, 0, -0.0039]], "relaxed_in": "r²SCAN", "starting_structure": "a calculated one from the Alexandria database"}, "values": {"filled_shells": {"Ag 4d": {"electrons_per_atom": 9.8, "centre_eV": -5.44, "lower_mark_eV": -6.6, "upper_mark_eV": -4.3}, "Zn 3d": {"electrons_per_atom": 10.0, "centre_eV": -7.87, "lower_mark_eV": -8.1, "upper_mark_eV": -7.2}, "Ga 4s": {"electrons_per_atom": 1.4, "centre_eV": -6.47, "lower_mark_eV": -9.9, "upper_mark_eV": -1.4}, "Ga 4p": {"electrons_per_atom": 2.9, "centre_eV": -3.69, "lower_mark_eV": -7.9, "upper_mark_eV": -0.7}}, "states_at_the_fermi_level_per_eV_per_atom": 0.26, "mean_states_per_eV_per_atom_in_ranges_from_the_fermi_level": {"−1.5 to 0 eV": 0.27, "−0.3 to 0 eV": 0.27, "0 to 0.3 eV": 0.26, "0 to 1.5 eV": 0.28}, "shares_at_the_fermi_level_percent": {"Ga 4p": 32, "Ga 4s": 8, "Ag 4d": 8, "the rest": 51}, "states_at_the_fermi_level_per_eV_per_atom_of_its_element": {"Ag 4d": 0.047, "Zn 3d": 0.006, "Ga 4s": 0.098, "Ga 4p": 0.38}}, "ground_state": {"method": "r²SCAN", "program": "our DFT code", "energy_above_hull_meV_per_atom": 52, "magnetic_order": "none"}, "notes_on_the_results": {"notes": ["Within 1.5 eV of the Fermi level the density of states, per eV and atom and averaged over about 0.1 eV, is highest (0.33) at +1.35 eV. Within 1.5 eV of the Fermi level it is lowest (0.23) at +0.60 eV.", "The rest of the states lies in shells that aren't named, such as most elements' outer s, or in no orbital, as between the atoms. At the Fermi level it is so large that the named shells are a poor description. Most metals' empty p shells aren't projected on, so their neighbours' counts and shares take in part of that weight.", "The remaining notes are on the crystal's structure and ground state.", "The crystal's relaxation moved far from the starting structure."]}, "run_times": {"this_property": ["Our DFT code, r²SCAN single point with density of states (9 atoms, 486 k-points, 3,179-point k-mesh for the density of states): 43 s on 16 vCPUs (AMD EPYC)."]}}